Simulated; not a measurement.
{"material": "Fm-3m Co(111) on Fm-3m VH₂(111)", "family": "joints between two conductors", "design": {"substrate": "VH2", "film": "Co Fm-3m", "fit": 1}, "method": "One abrupt interface between two stoichiometric slabs in vacuum, at 0 K, with the film strained to the substrate. Indices are on the axes of each space group's standard setting. Each crystal was relaxed beforehand in r²SCAN+rVV10 in VASP. The learned potential PET-MAD ranked its faces and endings, and with D3 chose the arrangement, and but for magnetic metals and some other magnets set the film's thinning and inner displacements and each slab's far face, which DFT holds as they are. r²SCAN+rVV10 in our DFT code (PAW, 480 eV, dipole correction) relaxed up to 6 Å on each side of the interface, and the same atoms of each slab alone, for up to three pairs of endings. The values are those of the pair with the highest work of separation less the cost of its two cuts, which is the potential's less what the bare slabs gain in DFT. VH₂, which isn't taken to be a magnet, has no spin as a bare slab in those relaxations. Where that lowers it, the joined cell is also started from the lowest slab's spins, in both directions. Each cell's lowest state counts, and those single points give the energies and the levels.", "check_against_measurements": {"summary": "The works were compared with published values for 30 pairs. The 6 pairs of solid elements, whose values rest on estimated surface energies, were 0.27 J/m² off (root mean square), but the 24 of a metal on a carbide, nitride or boride, mostly measured as liquid drops and then raised by 28% (the median by which the solid metals' calculated surface energies exceed their liquids' measured surface tensions), were 1.3 J/m² too high on average, and their differences hardly beat predicting none (1.15 against 1.26 J/m²). The work functions of 41 faces, nearly all of elements, were 0.31 eV off, and 0.11 eV too low on average. Works between other compounds, and the distance, are unchecked. About a fifth of the library was added after this comparison: most of its magnets, ordered alloys and semimetals, every crystal of over 24 atoms, and those with Pr, Nd or a noble gas.", "properties": {"work of separation": {"bar": "missed, with an error in a change of 1.18 J/m², against a bar of 0.45 and 1.44 for predicting no change", "least_change_taken_as_resolved": "1.45 J/m²"}, "contact potential": {"bar": "missed, with an error in a change of 0.41 eV, against a bar of 0.30 and 0.82 for predicting no change", "least_change_taken_as_resolved": "0.45 eV"}}}, "warnings": ["Nothing tests how far the two crystals would react in time, or whether this interface could be grown. Other faces, endings or oxygen contents can give very different values."], "caution": "Some of these results are doubtful; see the notes after them.", "substrate": {"formula": "VH2", "space_group": "Fm-3m", "lattice_lengths_A": [4.182, 4.182, 4.182], "face": "(111)", "cells_in_the_ending": 1, "outer_planes_before_relaxing": "H, V at 0.6 Å, H at 1.2 Å, H at 2.4 Å", "on_the_relaxed_bare_face": "each element's outermost atom lies at a depth of 0.0 Å for H and 0.8 Å for V", "bare_work_function_eV": null}, "film": {"formula": "Co", "space_group": "Fm-3m", "lattice_lengths_A": [3.502, 3.502, 3.502], "face": "(111)", "cells_in_the_ending": 1, "outer_planes_before_relaxing": "Co, Co at 2.0 Å", "note": "The lattice lengths are the unstrained crystal's, and the bare levels the strained film's.", "bare_work_function_eV": 5.01}, "fit": "4 cells of Co(111) on 3 of VH₂(111), with [1-10] along [1-21], in 22.7 Å² and 60 atoms; the film is strained by +3.4% and +3.4% in the plane and −3.8% along its normal", "values": {"work_of_separation_J_per_m2": 2.98, "shortest_distance_across_A": 1.74, "contact_potential_eV": null}, "standard_errors": {}, "definitions": {"work_of_separation_J_per_m2": "The energy to part the interface into two relaxed slabs, with the film still strained.", "shortest_distance_across_A": "The shortest distance between an atom of the substrate and one of the film.", "contact_potential_eV": "The film's work function less the substrate's, on the bare faces that join."}, "search": ["the learned potential PET-MAD, with D3's dispersion, relaxed 32 placings, and has a work of separation of 3.91 J/m² for this one", "VH₂ ends, before relaxing and in one cell of its face, in H, V at 0.6 Å, H at 1.2 Å, H at 2.4 Å", "the potential has no spin, and was given Ni in place of Co", "in the search, ferromagnetic Co kept its bulk's structure throughout"], "other_endings": [], "bonding": "shortest distance across 1.74 Å (Co–H, the film's atom first); contacts within 1.17 times their covalent radii and 0.7 Å of both atoms' shortest: Co–H 13.2 per nm² at 1.74–1.76 Å, Co–V 4.4 per nm² at 2.40 Å", "structure": {"cell_A": [[0.0, 5.122, 0.0], [-4.435, -2.561, 0.0], [0.0, 0.0, 33.6]], "symbols": "H V H H V H H V H H V H H V H H V H H V H H V H H V H H V H H V H H V H Co Co Co Co Co Co Co Co Co Co Co Co Co Co Co Co Co Co Co Co Co Co Co Co", "substrate_atoms": 36, "positions_from_the_learned_potential_A": [[-2.96, 1.7, 6.9], [-2.96, -0.01, 7.66], [-1.48, 0.84, 8.19], [-2.96, -0.0, 9.4], [-1.48, 0.85, 10.01], [-2.96, 1.7, 10.6], [-1.48, 0.85, 11.81], [-2.95, 1.71, 12.41], [-2.96, 0.0, 13.01], [-2.96, 1.71, 14.21], [-2.96, 0.0, 14.86], [-1.48, 0.85, 15.53], [-4.44, -0.86, 6.9], [-4.43, 2.55, 7.66], [-2.96, 3.41, 8.19], [-0.0, 5.12, 9.4], [-2.96, -1.71, 10.01], [-0.0, 1.7, 10.6], [-2.96, 3.41, 11.81], [-0.0, 1.72, 12.41], [-0.0, 0.0, 12.94], [-0.0, 1.71, 14.21], [-0.0, 0.0, 14.79], [-2.96, -1.71, 15.54], [-1.48, 4.26, 6.9], [-1.48, 2.55, 7.66], [-0.0, 3.41, 8.19], [-1.48, 2.56, 9.4], [-0.0, 3.41, 10.01], [-1.48, 4.27, 10.6], [-0.0, 3.42, 11.82], [-1.49, -0.86, 12.42], [-1.48, 2.56, 13.01], [-1.48, 4.27, 14.21], [-1.48, 2.56, 14.86], [-0.0, 3.42, 15.53], [-0.73, 3.84, 26.7], [-1.47, -0.0, 24.76], [-2.21, 3.84, 22.81], [-0.73, 3.84, 20.87], [-1.47, -0.0, 18.92], [-2.21, 3.84, 16.97], [-0.73, 1.28, 26.7], [-1.47, 2.56, 24.76], [-2.21, 1.28, 22.81], [-0.73, 1.28, 20.87], [-1.47, 2.56, 18.92], [-2.21, 1.28, 16.97], [-2.94, 2.56, 26.7], [-3.68, -1.28, 24.76], [-4.42, 2.56, 22.81], [-2.94, 2.56, 20.87], [-3.68, -1.28, 18.92], [-4.42, 2.56, 16.97], [-2.94, -0.0, 26.7], [-3.68, 1.28, 24.76], [-4.42, -0.0, 22.81], [-2.94, -0.0, 20.87], [-3.68, 1.28, 18.92], [-4.42, -0.0, 16.97]], "relaxed_positions_A": [[-2.96, 1.7, 6.9], [-2.96, -0.01, 7.66], [-1.48, 0.84, 8.19], [-2.96, -0.0, 9.4], [-1.48, 0.85, 10.01], [-2.96, 1.7, 10.6], [-1.46, 0.86, 11.82], [-2.96, 1.7, 12.42], [-2.96, -0.01, 13.05], [-3.02, 1.7, 14.25], [-3.0, -0.02, 14.88], [-1.56, 0.88, 15.56], [-4.44, -0.86, 6.9], [-4.43, 2.55, 7.66], [-2.96, 3.41, 8.19], [-0.0, 5.12, 9.4], [-2.96, -1.71, 10.01], [-0.0, 1.7, 10.6], [-2.96, 3.4, 11.8], [0.01, 1.69, 12.43], [-0.01, -0.01, 13.06], [-0.04, 1.68, 14.26], [-0.06, -0.02, 14.93], [-2.97, -1.71, 15.62], [-1.48, 4.26, 6.9], [-1.48, 2.55, 7.66], [-0.0, 3.41, 8.19], [-1.48, 2.56, 9.4], [-0.0, 3.41, 10.01], [-1.48, 4.27, 10.6], [-0.0, 3.39, 11.81], [-1.48, -0.86, 12.41], [-1.48, 2.54, 13.04], [-1.5, 4.27, 14.25], [-1.53, 2.55, 14.87], [-0.06, 3.36, 15.57], [-0.72, 3.86, 27.01], [-1.46, 0.02, 25.07], [-2.2, 3.86, 23.12], [-0.72, 3.86, 21.13], [-1.47, 0.02, 19.15], [-2.22, 3.86, 17.15], [-0.72, 1.3, 27.01], [-1.46, 2.58, 25.07], [-2.2, 1.3, 23.12], [-0.72, 1.3, 21.13], [-1.46, 2.58, 19.11], [-2.17, 1.29, 17.14], [-2.93, 2.58, 27.01], [-3.67, -1.26, 25.07], [-4.41, 2.58, 23.12], [-2.93, 2.58, 21.13], [-3.66, -1.22, 19.16], [-4.39, 2.61, 17.32], [-2.93, 0.02, 27.01], [-3.67, 1.3, 25.07], [-4.41, 0.02, 23.12], [-2.93, 0.02, 21.15], [-3.65, 1.29, 19.15], [-4.42, 0.07, 17.15]], "largest_force_eV_per_A": 0.035}, "spins_of_the_non_magnet": ["from the spins that it had in the joined cell, VH₂'s bare slab keeps up to 1.9 µB on V, by Hirshfeld's partition, and 4.8 µB in all, and lies 0.71 J/m² below its state with no spin", "from that slab's spins, the joined cell gains 0.01 J/m²"], "notes_on_the_results": {"warnings": ["VH₂ is taken to have no magnetic order, and its bulk was relaxed with no spin, though r²SCAN may give it a moment.", "The atoms weren't relaxed again with those spins, and only a few collinear starts were tried. r²SCAN often favours magnetism too much, and the real crystal may have none.", "These values can't be compared with those of a calculation that gives VH₂ no spin.", "The comparison with measurements was made on an earlier build than these single points, and wasn't repeated on theirs."], "why_null": "Values of bare_work_function_eV and contact_potential_eV that aren't known to be sound are left out."}, "run_times": ["structure search with the learned potential PET-MAD and D3 (60 atoms): 124 s on 16 vCPUs (AMD EPYC).", "r²SCAN+rVV10 relaxation of a slab in our DFT code, 3 runs (24 to 60 atoms): 27 to 2,973 s each on 16 vCPUs (Intel Xeon).", "r²SCAN+rVV10 single point of a slab in our DFT code, 3 runs (24 to 60 atoms): 30 to 1,123 s each on 16 vCPUs (Intel Xeon).", "r²SCAN+rVV10 single point of a slab in our DFT code (36 atoms): 43 s on 8 vCPUs (Intel Xeon).", "r²SCAN+rVV10 single point of a slab, with spin, in our DFT code, 4 runs (24 to 36 atoms): 141 to 1,146 s each on 8 vCPUs (Intel Xeon).", "r²SCAN+rVV10 single point of a slab, with spin, in our DFT code, 3 runs (60 atoms): 305 to 993 s each on 16 vCPUs (AMD EPYC, Intel Xeon)."]}